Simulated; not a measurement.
{"formula": "KB6", "space_group": "Pm-3m", "property": "formation and cohesive energy", "units": {"formation energy": "eV per atom", "cohesive energy": "eV per atom"}, "notes": ["These energies are for 0 K, without zero-point motion, and without spin–orbit coupling unless their method names it.", "The starting structure is a calculated one from the Materials Project, with 7 atoms in the primitive cell.", "A method without structure_from relaxed the crystal itself. Its time sums all of its runs on this crystal, with any search of magnetic orders. A method with structure_from starts from that ground state, whose runs its time leaves out, and so does one with relaxed_again_from, which then relaxes the crystal by its own method. Runs on elements and free atoms, which many crystals share, are mostly left out too. Machines differ, so like runs' times can differ severalfold. K-points are counted before symmetry."], "calculated": {"the local density approximation": [{"method": "LDA", "program": "our DFT code", "notes": ["Its PAW files were made for PBE, and in tests two programs' LDA formation energies typically differed by 0.01 eV per atom, and by 0.02 in oxides."], "values": {"formation energy": -0.024}, "vCPU_hours": 0.033, "longest_run": "Our DFT code, LDA relaxation (7 atoms, 9×9×9 k-mesh, 6 steps): 8 s on 4 vCPUs (AMD EPYC)"}], "GGAs": [{"method": "AM05", "program": "VASP 6.6.1", "values": {"formation energy": 0.017}}, {"method": "BLYP", "program": "our DFT code", "values": {"formation energy": -0.122}, "vCPU_hours": 0.031, "longest_run": "Our DFT code, BLYP relaxation (7 atoms, 500 k-points, 6 steps): 8 s on 4 vCPUs (AMD EPYC)"}, {"method": "PBE", "program": "VASP 6.6.1", "values": {"formation energy": -0.03}}, {"method": "PBE", "program": "our DFT code", "values": {"formation energy": -0.03}, "vCPU_hours": 0.028, "longest_run": "Our DFT code, PBE relaxation (7 atoms, 500 k-points, 6 steps): 5 s on 4 vCPUs (AMD EPYC)"}, {"method": "PBEsol", "program": "our DFT code", "values": {"formation energy": -0.008}, "vCPU_hours": 0.032, "longest_run": "Our DFT code, PBEsol single point with band energies (7 atoms, 686 k-points, bands at 118 k-points): 8 s on 4 vCPUs (AMD EPYC)"}, {"method": "PBEsol", "program": "VASP 6.6.1", "values": {"formation energy": -0.008}}, {"method": "revPBE", "program": "our DFT code", "values": {"formation energy": -0.026}, "vCPU_hours": 0.029, "longest_run": "Our DFT code, revPBE relaxation (7 atoms, 500 k-points, 6 steps): 5 s on 4 vCPUs (AMD EPYC)"}, {"method": "RPBE", "program": "our DFT code", "values": {"formation energy": -0.027}, "vCPU_hours": 0.031, "longest_run": "Our DFT code, RPBE single point with band energies (7 atoms, 9×9×9 k-mesh, bands at 118 k-points): 6 s on 4 vCPUs (AMD EPYC)"}], "GGAs with dispersion forces": [{"method": "BEEF-vdW", "program": "VASP 6.6.1", "values": {"formation energy": -0.044}}, {"method": "optB86b-vdW", "program": "VASP 6.6.1", "values": {"formation energy": -0.061}}, {"method": "optB88-vdW", "program": "VASP 6.6.1", "values": {"formation energy": -0.099}}, {"method": "PBE+D3", "program": "our DFT code", "values": {"formation energy": -0.032}, "vCPU_hours": 0.027, "longest_run": "Our DFT code, PBE+D3 relaxation (7 atoms, 500 k-points, 6 steps): 5 s on 4 vCPUs (AMD EPYC)"}, {"method": "rev-vdW-DF2", "program": "VASP 6.6.1", "values": {"formation energy": -0.048}}, {"method": "revPBE+D3", "program": "our DFT code", "values": {"formation energy": -0.018}, "vCPU_hours": 0.03, "longest_run": "Our DFT code, revPBE+D3 relaxation (7 atoms, 500 k-points, 6 steps): 5 s on 4 vCPUs (AMD EPYC)"}, {"method": "rVV10", "program": "VASP 6.6.1", "values": {"formation energy": -0.089}}, {"method": "vdW-DF-cx", "program": "VASP 6.6.1", "values": {"formation energy": -0.038}}, {"method": "vdW-DF2", "program": "VASP 6.6.1", "values": {"formation energy": -0.158}}, {"method": "vdW-DF3-opt2", "program": "VASP 6.6.1", "values": {"formation energy": -0.047}}], "meta-GGAs": [{"method": "LAK", "program": "VASP 6.6.1", "values": {"formation energy": -0.105}}, {"method": "MS2", "program": "VASP 6.6.1", "values": {"formation energy": -0.042}}, {"method": "revTPSS", "program": "VASP 6.6.1", "notes": ["In our tests this functional took one or more elements, which it isn't run on, to energies that seem too low by over 0.1 eV per atom. A compound could do the same."], "values": {"formation energy": -0.029}}, {"method": "r²SCAN", "program": "our DFT code", "values": {"formation energy": -0.081, "cohesive energy": 5.51}, "vCPU_hours": 0.03, "longest_run": "Our DFT code, r²SCAN single point with band energies (7 atoms, 686 k-points, bands at 118 k-points): 7 s on 4 vCPUs (AMD EPYC)"}, {"method": "r²SCAN", "program": "VASP 6.6.1", "values": {"formation energy": -0.084, "cohesive energy": 5.49}}, {"method": "r²SCAN", "program": "ABINIT 10.8.3", "values": {"formation energy": -0.077}}, {"method": "r²SCAN+D3", "program": "our DFT code", "values": {"formation energy": -0.082}, "vCPU_hours": 0.036, "longest_run": "Our DFT code, r²SCAN+D3 relaxation (7 atoms, 500 k-points, 6 steps): 6 s on 4 vCPUs (AMD EPYC)"}, {"method": "r²SCAN+D4", "program": "our DFT code", "values": {"formation energy": -0.07}, "vCPU_hours": 0.036, "longest_run": "Our DFT code, r²SCAN+D4 single point (7 atoms, 1,372 k-points): 7 s on 4 vCPUs (AMD EPYC)"}, {"method": "r²SCAN+rVV10", "program": "our DFT code", "values": {"formation energy": -0.081, "cohesive energy": 5.61}, "vCPU_hours": 0.039, "longest_run": "Our DFT code, r²SCAN+rVV10 relaxation (7 atoms, 500 k-points, 6 steps): 9 s on 4 vCPUs (AMD EPYC)"}, {"method": "r²SCAN-L", "program": "VASP 6.6.1", "notes": ["In our tests this functional took one or more elements, which it isn't run on, to energies that seem too low by over 0.1 eV per atom. A compound could do the same."], "values": {"formation energy": -0.099}}, {"method": "SCAN", "program": "VASP 6.6.1", "values": {"formation energy": -0.072}}], "hybrid functionals": [{"method": "B3LYP", "program": "our DFT code", "values": {"formation energy": -0.079}, "vCPU_hours": 0.12, "longest_run": "Our DFT code, B3LYP relaxation (7 atoms, 256 k-points, 4 steps): 20 s on 16 vCPUs (AMD EPYC)"}, {"method": "HSE06", "program": "our DFT code", "values": {"formation energy": 0.007}, "vCPU_hours": 0.11, "longest_run": "Our DFT code, HSE06 relaxation (7 atoms, 256 k-points, 4 steps): 17 s on 16 vCPUs (AMD EPYC)"}, {"method": "HSE06", "program": "VASP 6.6.1", "values": {"formation energy": 0.007}}, {"method": "HSE06+D3", "program": "our DFT code", "values": {"formation energy": -0.015}, "vCPU_hours": 0.39, "longest_run": "Our DFT code, HSE06+D3 relaxation (7 atoms, 256 k-points, 5 steps): 79 s on 16 vCPUs (AMD EPYC)"}, {"method": "HSEsol", "program": "our DFT code", "values": {"formation energy": 0.016}, "vCPU_hours": 0.21, "longest_run": "Our DFT code, HSEsol relaxation (7 atoms, 256 k-points, 4 steps): 41 s on 16 vCPUs (Intel Xeon)"}, {"method": "PBE0", "program": "our DFT code", "values": {"formation energy": 0.016}, "vCPU_hours": 0.12, "longest_run": "Our DFT code, PBE0 relaxation (7 atoms, 256 k-points, 4 steps): 20 s on 16 vCPUs (AMD EPYC)"}, {"method": "r²SCAN0", "program": "our DFT code", "values": {"formation energy": -0.024}, "vCPU_hours": 0.14, "longest_run": "Our DFT code, r²SCAN0 relaxation (7 atoms, 256 k-points, 4 steps): 24 s on 16 vCPUs (AMD EPYC)"}, {"method": "r²SCANh", "program": "our DFT code", "values": {"formation energy": -0.058}, "vCPU_hours": 0.18, "longest_run": "Our DFT code, r²SCANh relaxation (7 atoms, 256 k-points, 4 steps): 34 s on 16 vCPUs (Intel Xeon)"}]}, "without_a_value": [{"methods": ["OFR2 in VASP"], "why": "Our set-up doesn't run it."}]}